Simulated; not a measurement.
{"formula": "Nb5GaSi2", "space_group": "I4/mcm", "property": "optical response and colour of a metal", "method": {"name": "r²SCAN", "program": "dft", "known_error": "In our tests on 21 metals, its reflectance near 633 nm missed the measured one by 4 percentage points in the median, but by 19 to 28 in copper, TiN and AuAl₂, and in an earlier test by 38 in VN."}, "notes": ["The spectrum is that of independent particles, without local fields or spin–orbit coupling. The free electrons' damping isn't calculated, but taken as 0.1 eV. The transitions between bands are smeared by 0.1 eV, and their lifetimes, which would smooth peaks and dips, are left out.", "A reflectance is a flat surface's at normal incidence, and the colour is that of its mirror reflection in daylight. They and ε are means over polarisations. The film is free-standing and has that mean ε, and the sunlight is AM1.5G. The sphere is far smaller than the wavelength, and a value for a range is a mean over photon energy.", "The lowest plasmon is taken as the first energy at which ε₁ rises through zero with an ε₂ under 2, or under 5 if that zero is sharp. The strongest peak of energy loss can lie far higher. Over 8 eV ε₁ often grazes zero, so the plasmon can be many eV wide, and another zero could have counted. Its energy hasn't been tested against measurement."], "caution": "The crystal's structure or ground state is in some doubt; see the notes after the results.", "structure": {"cell": {"a": 10.116, "c": 5.092}, "sites": [["Nb", "4b", 0, 0.5, 0.25], ["Nb", "16k", 0.0774, 0.2237, 0], ["Ga", "4a", 0, 0, 0.25], ["Si", "8h", 0.1638, 0.6638, 0]], "relaxed_in": "r²SCAN", "starting_structure": "a guess, made by putting other elements into another crystal's structure, and relaxing or resizing it with learned potentials"}, "values": {"unscreened_plasma_energy_of_free_electrons_eV": 2.69, "least_unscreened_plasma_energy_over_polarisations_eV": 2.55, "polarisation_of_plasmon_and_onset": "along c", "lowest_plasmon_eV": 20.08, "interband_onset_eV": null, "reflectance_percent": {"450 nm": 52, "550 nm": 54, "633 nm": 56, "650 nm": 56}, "permittivity_at_633_nm": {"ε1": 3.3, "ε2": 25}, "interband_ε2": {"0.5 eV": 77, "0.75 eV": 53, "1 eV": 38, "1.25 eV": 33, "1.5 eV": 27, "2 eV": 25, "3 eV": 18, "5 eV": 11}, "colour_CIELAB": {"L*": 78, "a*": 1, "b*": 2, "C*": 2}, "sunlight_absorbed_by_an_opaque_piece_percent": 42, "daylight_through_a_10_nm_film_percent": 19, "width_of_hyperbolic_range_eV": 0.0, "absorption_of_a_small_sphere_in_water_um2_per_um3": {"400 to 700 nm": 12, "700 to 1350 nm": 4.5}, "mean_interband_ε2_from_800_to_2500_nm": 43}, "ground_state": {"method": "r²SCAN", "program": "dft", "energy_above_hull_meV_per_atom": 70, "magnetic_order": "none"}, "notes_on_the_results": {"notes": ["The free electrons' plasma energy is 2.69 eV (2.6 across c and 2.9 along c). The plasmon is given for light polarised along c, where the crystal conducts best. That polarisation's ε₁ first rises through zero at 1.53 eV, but with an ε₂ of 23 that is too damped to count as a plasmon. The lowest zero that is sharp, or has little loss, is the plasmon at 20.08 eV.", "Up to 8 eV, the mean ε₂ of the transitions between bands has a local peak of 10 at 6.7 eV. For light polarised along c, the ε₂ of the transitions between bands is already over 1 at 0.3 eV, the lowest energy that is looked at, so no onset is given. A clear window, in which it stays under 1 just above the plasmon, is looked for only where the plasmon lies under 5 eV.", "At 633 nm, depending on the polarisation, it reflects 57% across c and 53% along c, a contrast of 3 points by the unrounded values.", "The absorption of a small sphere of it in water has no strong, clear peak between 0.5 and 5 eV, but rises to 47 μm² per μm³ by 5 eV. The sphere's plasmon needs ε₁ near −3.5 and a small ε₂.", "From 0.90 eV to 1.52 eV, ε₁ is negative for one polarisation and positive for another, and that is the widest of several such stretches. But to count as hyperbolic it has to be larger in size than ε₂ in both, and no such range is 0.05 eV wide. Within that stretch it comes nearest at 1.20 eV, where ε is 4.8 + 34i across c and −5.0 + 36i along c.", "The remaining notes are on the crystal's structure and ground state.", "The crystal lies 70 meV per atom above another structure of this formula, one from Alexandria in space group I4/mcm too but with its atoms arranged differently."]}, "run_times": {"this_property": ["r²SCAN single point with independent-particle optics (16 atoms, 320 k-points, 80-point k-mesh for the optics, 216 bands, k·p interpolation between the k-points): 2.2 min on 4 vCPUs (Intel Xeon)."]}}